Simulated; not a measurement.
{"formula": "Cu2CoF6", "space_group": "P-1", "property": "Bader charges", "method": {"name": "r²SCAN+U (U = 3 eV on Cu and 2.3 eV on Co), with Bader's analysis of the density", "program": "our DFT code", "known_error": "In our tests on over 100 crystals, our DFT code's and VASP's mean charges of an element differed by 0.01 e in the median, and by about 0.3 e at most, in perchlorates, where our DFT code's match a calculation with all the electrons."}, "notes": ["A Bader charge is not an oxidation state: in a salt it's usually smaller, and in an alloy it also counts how the atoms share the space.", "Our own script averages the atoms' charges, and gives any maximum of the density on a bond between two like atoms of a non-metal or metalloid to those atoms.", "The remaining notes are on the crystal's structure and ground state.", "In our tests on five chlorides and bromides, the gap in r²SCAN with a U was up to 1.5 eV too narrow. We have tested no fluoride, whose gap may be several eV too narrow.", "r²SCAN+U can choose the wrong magnetic order, or give one to a crystal that really has none.", "Where Cu is beyond divalent, the gap and the moments can be false: r²SCAN with a U gave both to LaCuO₃, whose films are paramagnetic metals (Wang et al., arXiv:2504.07369, 2025).", "With a U, an order of the d orbitals can distort a crystal far more than it really does."], "caution": "The crystal's structure or ground state is in some doubt; see the notes after the results.", "structure": {"cell": {"a": 4.955, "b": 6.749, "c": 6.757, "alpha": 98.56, "beta": 102.58, "gamma": 103.27}, "sites": [["Cu", "2i", 0.1051, 0.0406, 0.2366], ["Cu", "2i", 0.3896, 0.7636, 0.9577], ["Co", "2i", 0.2541, 0.5975, 0.4043], ["F", "2i", 0.0709, 0.1859, 0.0105], ["F", "2i", 0.1398, 0.8609, 0.4148], ["F", "2i", 0.1653, 0.5813, 0.6971], ["F", "2i", 0.3347, 0.3022, 0.4174], ["F", "2i", 0.3563, 0.5848, 0.1372], ["F", "2i", 0.4268, 0.9913, 0.8136]], "relaxed_in": "r²SCAN+U (U = 3 eV on Cu and 2.3 eV on Co)", "starting_structure": "a calculated one from the Alexandria database"}, "values": {"mean_charges_e": {"Cu": 1.42, "Co": 1.57, "F": -0.73}, "mean_basin_volumes_Å3": {"Cu": 9.5, "Co": 9.3, "F": 12.8}}, "ground_state": {"method": "r²SCAN+U", "program": "our DFT code", "energy_above_hull_meV_per_atom": 87, "magnetic_order": "antiferromagnetic", "kind_of_order_is_decided_in_this_method": false}, "notes_on_the_results": {"notes": ["The remaining notes are on the crystal's structure and ground state.", "The crystal's structure is within 0.1 Å of space group C2/c.", "The crystal's relaxation began in space group C2/c with 18 atoms in the primitive cell, and didn't keep that symmetry.", "The magnetic order is undecided, since the lowest states are too close to rank with confidence."]}, "run_times": {"this_property": ["Our DFT code, r²SCAN+U single point with Bader charges (36 atoms, 112 k-points, spin-polarised): 3.4 min on 16 vCPUs (AMD EPYC)."]}}